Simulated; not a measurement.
{"formula": "PtS", "space_group": "P4_2/mmc", "property": "point defect", "of": {"defect": "interstitial H"}, "method": {"name": "HSE06 supercell at one k-point, with the atoms held where r²SCAN left them after a search in PBEsol, and corrected for its size", "program": "VASP 6.6.1, with our DFT code for the band gap and the permittivities, and pydefect 0.10.1 for the correction", "known_error": "Hydrogen's levels were 0.09 eV from measured ones on average in eight semiconductors."}, "notes": ["Charges from +1 to −1 were calculated, in a supercell of 48 atoms whose images lie 9.9 Å apart. There, at one k-point, VASP relaxed ten defect structures with PBEsol, and then, with r²SCAN, the best at each charge that the defect held. A relaxation stops, often at its first step in the second functional, once it is predicted to gain under 4 meV more in the first or 8 meV in the second, and that gain is counted. One that runs out of steps may have up to 50 meV left. The size correction (after Kumagai and Oba) uses a static permittivity of 12.3 to 16.5 by axis.", "This method can miss carriers that trap themselves on low-spin Co in its oxides, so it may miss one on Pt here, and a shallow level may in truth be deep.", "Only the nearest neighbours are listed, so longer bonds may be left out.", "A shallow level's depth isn't the hybrid's own, since the model takes its mass and permittivity from the study in r²SCAN."], "caution": "The crystal's structure or ground state is in some doubt; see the notes after the results.", "structure": {"cell": {"a": 3.495, "c": 6.112}, "sites": [["Pt", "2c", 0, 0.5, 0], ["S", "2e", 0, 0, 0.25]], "relaxed_in": "r²SCAN", "starting_structure": "a measured one from the Crystallography Open Database"}, "values": {"host_band_gap_eV": 1.66, "stable_charges": [1, 0], "transition_levels": [{"charges": "+1/0", "above_valence_band_eV": 1.63, "below_conduction_band_eV": 0.02, "kind": "shallow donor"}]}, "ground_state": {"method": "r²SCAN", "program": "our DFT code", "energy_above_hull_meV_per_atom": 0, "magnetic_order": "none"}, "notes_on_the_results": {"notes": ["VASP then ran HSE06 on two of the defect's structures and on the perfect cell, with the atoms held. Those are the states that were stable in r²SCAN or might become so, and the hybrid hasn't tested any other charge. The valence-band top is the perfect cell's highest level, moved by r²SCAN's step from its k-point to the true top, and the gap of 1.7 eV is HSE06's by our DFT code. These values leave out spin–orbit coupling, which narrows the ground state's gap by 0.09 eV.", "As the Fermi level rises through the gap, the defect's charge goes from +1 to 0. (+1/0) is shallow: no deeper state of its electron was found, and a hydrogen-like model with a calculated band mass of 0.32 free-electron masses binds it by roughly 0.024 eV. No negative state was found to be stable in the gap.", "Counting from the valence-band top, the study from r²SCAN's energies, in the same gap, has (+1/0) shallow, about 0.024 eV from its own band's edge by a hydrogen-like model.", "At a charge of +1, it has 2 Pt at 1.75 Å.", "The remaining notes are on the crystal's structure and ground state.", "Learned potentials relaxed some other structures of this formula and put them higher, and DFT didn't calculate them, so one may still be lower.", "At its size, the gap in r²SCAN is typically 20 to 40% too narrow, by our tests, and can be under half the real one."]}, "run_times": {"this_property": ["Our DFT code, r²SCAN single point (4 atoms, 128 k-points): 1 s on 4 vCPUs (AMD EPYC).", "Our DFT code, HSE06 single point with band energies (4 atoms, 216 k-points, bands at 2 k-points): 30 s on 16 vCPUs (AMD EPYC).", "Our DFT code, r²SCAN single point with band energies (4 atoms, 405 k-points, bands at 4 k-points): 3 s on 4 vCPUs (AMD EPYC).", "Our DFT code, r²SCAN DFPT Γ-point phonons, permittivity and Born charges with their ground state (4 atoms, 486 k-points, 800-point k-mesh for the field's response in a reduced basis): 63 s on 16 vCPUs (AMD EPYC).", "pydefect, finite-size charge corrections, 11 runs: 2 s each on 4 vCPUs, summing to 22 s.", "Its runs, timed or not, include those on the perfect crystal, and the semilocal search for the defect's structures."]}}